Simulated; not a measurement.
{"formula": "Ba11Sr3", "space_group": "Immm", "property": "magnetic moments under pressure", "method": {"name": "r²SCAN, from cells of slightly less and more volume with the shape and atoms relaxed, at 0 K", "program": "dft", "known_error": "In our tests of r²SCAN on three strongly magnetic metals, the net moment's fall with pressure was within 12% of the measured one in two of them, but three times too small in YFe₂, and in 29 crystals whose d ln m/d ln V was 1 or more, another meta-GGA found no magnetic order in half, and typically differed by a factor of two in the rest."}, "caution": "Some of these results are doubtful; see the notes after them.", "structure": {"cell": {"a": 4.491, "b": 19.009, "c": 21.389}, "sites": [["Ba", "2a", 0, 0, 0], ["Ba", "4h", 0, 0.2606, 0.5], ["Ba", "8l", 0, 0.1066, 0.3537], ["Ba", "8l", 0, 0.1901, 0.1714], ["Sr", "2d", 0.5, 0, 0.5], ["Sr", "4j", 0.5, 0, 0.1976]], "relaxed_in": "r²SCAN", "starting_structure": "a calculated one from the Alexandria database"}, "values": {"log_moment_slope_with_log_volume": -0.09, "hydrostatic_bulk_modulus_GPa": 8.5}, "ground_state": {"method": "r²SCAN", "program": "dft", "energy_above_hull_meV_per_atom": 37, "magnetic_order": "ferromagnetic"}, "notes_on_the_results": {"notes": ["Those differ slightly, which adds to the error of any difference between the runs, and can by itself fail a check.", "With 2% less and more volume (steps of 0.02 in ln V), and the shape and atoms relaxed, in the same magnetic order, the pressure changes by +0.18 and −0.17 GPa, which is a bulk modulus of 8.5 GPa. Each 1% of volume changes a by 0.28%, b by 0.34% and c by 0.39%.", "The integral of the spin density's size, which is 0.70 μB per atom, changes by +0.15% when squeezed and by −0.22% when stretched, so d ln m/d ln V is −0.09. The net moment changes by −0.023 and +0.019 μB per formula unit.", "Its elastic constants didn't settle whether the structure is mechanically stable, and these results are for it with its symmetry kept.", "The remaining notes are on the crystal's structure and ground state.", "DFT often gives a metal weak moments that the real one lacks, so this one's may not be real."]}, "run_times": {"this_property": ["r²SCAN relaxation in a fixed cell, 8 runs (14 atoms, 144 k-points, spin-polarised): from 77 s (2 steps) to 13 min (7 steps) on 16 vCPUs, summing to 30 min.", "r²SCAN relaxation in a fixed cell (14 atoms, 144 k-points, spin-polarised, 3 steps): 9.1 min on 32 vCPUs (AMD EPYC).", "Together these used 13 vCPU-hours."]}}